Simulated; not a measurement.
{"what": "The passage of one Mo atom through monolayer h-BN with no defect.", "series": ["Metals through monolayer h-BN with no defect (the metal changes)", "Mo through monolayer h-BN with no defect, under biaxial tension (the strain changes)", "Mo through openings in monolayer h-BN (the opening changes)", "Mo through sheets with no defect (the sheet changes)"], "method": "Plane-wave PAW DFT in our DFT code, with a smooth cutoff about 510 eV, Gaussian smearing of 0.01 eV, a dipole correction and a search for lower electronic states at each minimum and top. Structures, and every value that names no other method, are from r²SCAN+rVV10 on Γ alone, at its own lattice constant. The values of HSE06+rVV10, rev-vdW-DF2, RPBE are single points at those structures, and not their own minima or saddles. HSE06's rVV10 has our DFT code's own fitted damping. RPBE has no dispersion. The periodic cell is neutral, with one guest, and the sheet free-standing, with no substrate, metal film or field. Energies are static, with no zero-point or thermal terms, and with collinear spin and no spin–orbit coupling.", "search": "The learned potential PET-MAD-S 1.6 proposed the structures: it dropped the atom on up to ten spots of each face (or of one, where they're alike) and put it at 16 random places in the sheet, all within 2.3 Å of the cell's middle, and relaxed 4 ways through, of which 2 had their minima relaxed in DFT. The minima and tops given here were then relaxed in r²SCAN+rVV10, with every atom free and the cell fixed, the tops by a climbing elastic band. The atom was also dropped on any of the usual sites that those lacked in r²SCAN+rVV10 itself. The path is the lowest over all those hops, which may be joined through copies by symmetry. Hops that looked far lower than the highest weren't climbed. No path was tried on which the atom stays behind in place of one of the sheet's, so a lower route may exist.", "lab_check": "The barriers are unchecked, as we found no measured one for a metal's passage through a known opening. Against related measurements, mostly on supported sheets or bulk crystals, r²SCAN+rVV10 missed two of our marks. Taking a top under the free atom's energy plus 0.3 eV as passable, it gave 4 of 5 reported outcomes (3 of them inferred with DFT's help), but not the only one that was blocked, Au at bilayer silica. For K on graphene it gave a binding 46% (0.46 eV) stronger, and a height just over 7% lower, than those on graphite, against marks of 25% and 7%. It met our marks on 6 bond lengths in graphene's holes (1.2% off on average; 4 are EXAFS fits of N-doped carbon powders) and on adatoms' sites and magnetism (5 of 6 right, but not Co's site).", "known_errors": "The search can miss a lower path or minimum. A second one, with other random starts and twice the effort, moved 5 of 58 random cases' barriers by over 0.1 eV: one down by 0.4 eV (53%), and four up by 8 to 14%. Another learned potential led DFT to a barrier over 0.1 eV lower in 2 of 27 (by 4 to 5%), and to such a deeper minimum in 1 of 28 (by 7% of its binding). Cells about twice as large moved 10 barriers by 0.05 eV on average (1.5% of their mean, but 45% of the smallest), and their binding energies by up to 7%, though the cases that depend most on the k-mesh weren't among them. In 4 cases VASP, on the same structures, differed by up to 0.02 eV in the barrier (at most 8%) and up to 0.13 eV in the binding energy (29% of that one).", "definitions": "A minimum counts if the guest has pulled none of the sheet's atoms from its place, or else only where no other was found. A landing is the lowest such one that an atom dropped from that side relaxed into, which can lie within the sheet, or at which the proposed paths stopped at over 0.5 Å from the middle on that side, if the way from there has the same top. A barrier is the path's top over that landing, so it leaves out the energy to get away again afterwards. The binding energy is the free atom's and the empty sheet's, less that of the deepest minimum that counts, which needn't lie on the path. A height is over the sheet's middle plane, as that lies about the atom. The solid metal is bcc Mo.", "empty_sheet": {"cell": "B36N36", "unstrained_lattice_constant_A": 2.499, "faces_are_alike": true, "widest_straight_channel_radius_to_the_nuclei_A": 1.44, "buckling_A": 0.01, "cell_moment_muB": {"r²SCAN+rVV10": 0.0, "HSE06+rVV10": 0.0, "rev-vdW-DF2": 0.0, "RPBE": 0.0}, "highest_filled_and_lowest_empty_level_from_the_upper_vacuum_eV": {"r²SCAN+rVV10": [-6.04, -0.84], "HSE06+rVV10": [-6.58, -1.03]}}, "free_atom_moment_muB": {"r²SCAN+rVV10": 6.0, "HSE06+rVV10": 6.0, "rev-vdW-DF2": 6.0, "RPBE": 6.0}, "outcome": "In r²SCAN+rVV10 the cell's moment is 6 μB at the upper landing and 0 at the top, so the barrier assumes that the spin changes freely on the way.", "energies": {"barrier_from_above_eV": {"r²SCAN+rVV10": 5.81, "HSE06+rVV10": 6.11, "rev-vdW-DF2": 4.64, "RPBE": 4.94}, "binding_energy_eV": {"r²SCAN+rVV10": 0.25, "HSE06+rVV10": 0.23, "rev-vdW-DF2": 0.26, "RPBE": -0.13}, "top_over_the_free_atom_eV": {"r²SCAN+rVV10": 5.56, "HSE06+rVV10": 5.88, "rev-vdW-DF2": 4.38, "RPBE": 5.06}, "deepest_minimum_over_the_solid_metal_eV": {"r²SCAN+rVV10": 5.74}, "top_over_the_solid_metal_eV": {"r²SCAN+rVV10": 11.55}}, "agreement": {"barrier_from_above": "The 4 functionals span 1.47 eV (25% of r²SCAN+rVV10's value), and agree on the sign.", "binding_energy": "The 4 functionals span 0.39 eV (156% of r²SCAN+rVV10's value), and differ in sign.", "top_over_the_free_atom": "The 4 functionals span 1.50 eV (27% of r²SCAN+rVV10's value), and agree on the sign."}, "rates": {"about": "log₁₀ of the passages a second of an atom at the upper landing, by Arrhenius's law with an assumed, and not calculated, attempt frequency of 10¹³ per second. It leaves out getting away on the far side, and the atom's leaving by easier ways.", "at_100_C": {"r²SCAN+rVV10": -65.5, "HSE06+rVV10": -69.5, "rev-vdW-DF2": -49.7, "RPBE": -53.7, "spread_in_decades": 19.9}, "at_400_C": {"r²SCAN+rVV10": -30.5, "HSE06+rVV10": -32.7, "rev-vdW-DF2": -21.7, "RPBE": -24.0, "spread_in_decades": 11.0}}, "landing_from_above": {"height_A": 3.03, "nearest_neighbours_A": {"N": [3.03], "B": [3.34, 3.35, 3.37]}, "guest_hirshfeld_moment_muB": 5.71, "guest_bader_charge_e": 0.06, "largest_move_of_a_sheet_atom_A": 0.02, "cell_moment_muB": {"r²SCAN+rVV10": 6.0, "HSE06+rVV10": 6.0, "rev-vdW-DF2": 6.0, "RPBE": 6.0}, "highest_filled_and_lowest_empty_level_from_the_upper_vacuum_eV": {"r²SCAN+rVV10": [-4.4, -1.42], "HSE06+rVV10": [-4.53, -1.79]}}, "top_of_the_path": {"height_A": 0.74, "nearest_neighbours_A": {"N": [1.94, 2.12, 2.44], "B": [1.98, 2.06, 2.43]}, "guest_hirshfeld_moment_muB": 0.08, "guest_bader_charge_e": 1.0, "sheet_bonds_opened": ["B–N from 1.44 to 3.35 Å", "B–N from 1.44 to 2.89 Å"], "largest_move_of_a_sheet_atom_A": 2.24, "cell_moment_muB": {"r²SCAN+rVV10": 0.0, "HSE06+rVV10": 0.0, "rev-vdW-DF2": 0.0, "RPBE": 0.0}, "highest_filled_and_lowest_empty_level_from_the_upper_vacuum_eV": {"r²SCAN+rVV10": [-4.52, -3.09], "HSE06+rVV10": [-5.04, -2.77]}, "energy_of_bending_the_sheet_alone_eV": 11.97}, "path": {"about": "From above to below, in r²SCAN+rVV10. Energies count from the landing from above, and the images' include the smearing's entropy.", "steps": [{"minimum_eV": 0.0, "height_A": 3.03, "nearest_neighbours_A": {"N": [3.03], "B": [3.34, 3.35, 3.37]}}, {"hop": "climbed", "top_eV": 4.46, "images_height_A": [3.03, 3.08, 3.08, 2.71, 2.12, 1.66, 1.46], "images_eV": [0.0, 0.02, 0.12, 0.52, 2.17, 4.46, 4.27], "images_cell_moment_muB": [6.0, 6.0, 6.0, 6.0, 4.0, 2.0, 2.0]}, {"minimum_eV": 4.27, "height_A": 1.46, "nearest_neighbours_A": {"N": [1.99, 2.02], "B": [2.01, 2.13, 2.56]}}, {"hop": "climbed", "top_eV": 5.81, "images_height_A": [1.46, 1.36, 0.74, 0.3, -0.49, -1.58, -2.09, -2.95, -3.03], "images_eV": [4.27, 4.36, 5.81, 5.51, 5.75, 4.95, 1.61, 0.05, 0.0], "images_cell_moment_muB": [2.0, 2.0, 0.0, 0.0, 0.0, 4.0, 6.0, 6.0, 6.0], "its_dips_relaxed": [{"minimum_eV": 5.5, "height_A": 0.35, "nearest_neighbours_A": {"N": [1.95, 2.08, 2.16, 2.41], "B": [2.01, 2.07, 2.42]}}]}, {"minimum_eV": 0.0, "height_A": -3.03, "nearest_neighbours_A": {"N": [3.03], "B": [3.34, 3.35, 3.37]}}]}, "structures": {"about": "Cartesian positions in Å, from r²SCAN+rVV10, of the guest and of 24 of the sheet's atoms about its way.", "cell": [[14.996, 0.0, 0.0], [-7.498, 12.987, 0.0], [0.0, 0.0, 14.0]], "empty": ["B 0.00 1.44 0.00", "N 1.25 0.72 0.00", "B -1.25 3.61 0.00", "N 0.00 2.89 0.00", "B 2.50 -2.89 0.00", "B 1.25 -0.72 0.00", "N 2.50 -1.44 0.00", "B 2.50 1.44 0.00", "N 3.75 0.72 0.00", "B 1.25 3.61 0.00", "N 2.50 2.89 0.00", "B 3.75 -0.72 0.00", "N -3.75 0.72 0.00", "B -2.50 -2.89 0.00", "N -1.25 -3.61 0.00", "B -3.75 -0.72 0.00", "N -2.50 -1.44 0.00", "B -2.50 1.44 0.00", "N -1.25 0.72 0.00", "N -2.50 2.89 0.00", "B 0.00 -2.89 0.00", "N 1.25 -3.61 0.00", "B -1.25 -0.72 0.00", "N 0.00 -1.44 0.00"], "landing_from_above": ["Mo -1.24 0.75 3.01", "B 0.00 1.45 -0.02", "N 1.25 0.72 -0.02", "B -1.25 3.61 -0.01", "N 0.00 2.89 -0.02", "B 2.50 -2.89 0.00", "B 1.25 -0.72 -0.01", "N 2.50 -1.44 0.00", "B 2.50 1.44 0.00", "N 3.75 0.72 0.00", "B 1.25 3.61 0.00", "N 2.50 2.89 0.00", "B 3.75 -0.72 0.00", "N -3.75 0.72 -0.02", "B -2.50 -2.89 0.00", "N -1.25 -3.61 0.00", "B -3.75 -0.72 -0.01", "N -2.50 -1.44 -0.01", "B -2.50 1.45 -0.02", "N -1.25 0.72 -0.02", "N -2.50 2.89 -0.02", "B 0.00 -2.89 0.00", "N 1.25 -3.61 0.00", "B -1.25 -0.73 -0.02", "N 0.00 -1.44 -0.01"], "top_of_the_path": ["Mo -0.06 0.50 1.18", "B 0.53 2.18 2.04", "N 1.68 1.40 1.99", "B -1.24 3.61 0.50", "N 0.07 3.05 0.95", "B 2.48 -2.91 -0.01", "B 1.19 -0.85 0.25", "N 2.47 -1.46 0.17", "B 2.62 1.61 0.92", "N 3.74 0.73 0.51", "B 1.30 3.68 0.39", "N 2.53 2.94 0.31", "B 3.72 -0.71 0.32", "N -3.76 0.70 -0.24", "B -2.54 -2.94 -0.51", "N -1.28 -3.66 -0.45", "B -3.78 -0.75 -0.42", "N -2.56 -1.50 -0.56", "B -2.50 1.41 -0.09", "N -1.31 0.63 -0.29", "N -2.46 2.84 0.25", "B -0.03 -2.95 -0.28", "N 1.23 -3.64 -0.16", "B -1.32 -0.80 -0.44", "N -0.05 -1.50 -0.21"]}, "run_times": ["relaxation with r²SCAN+rVV10 in our DFT code (2 atoms): 4 s on 8 vCPUs (AMD EPYC).", "starting structures, relaxed by the learned potential PET-MAD-S 1.6 (72 atoms): 69 s on 4 vCPUs (AMD EPYC).", "r²SCAN+rVV10 relaxations in our DFT code, with searches for lower electronic states, 11 runs (72 to 73 atoms): 25 to 285 s each on 16 vCPUs (AMD EPYC).", "a search for resting places and paths, by the learned potential PET-MAD-S 1.6 (73 atoms): 1,094 s on 8 vCPUs (AMD EPYC).", "r²SCAN+rVV10 climbing elastic band in our DFT code, with a search for lower electronic states at its top, 5 runs (73 atoms): 435 to 1,031 s each on 16 vCPUs (AMD EPYC).", "single points in our DFT code, with searches for lower electronic states, by r²SCAN+rVV10, rev-vdW-DF2, RPBE, 4 runs (1 to 73 atoms): 44 to 147 s each on 16 vCPUs (AMD EPYC).", "HSE06+rVV10 single point in our DFT code, started from r²SCAN+rVV10's, with searches for lower electronic states, 4 runs (1 to 73 atoms): 12 to 32 s each on one H200.", "single points in our DFT code, with searches for lower electronic states, by r²SCAN+rVV10 (72 atoms): 35 s on 16 vCPUs (AMD EPYC).", "r²SCAN+rVV10 relaxation of the solid metal in our DFT code (1 atoms): 9 s on 8 vCPUs (AMD EPYC)."]}